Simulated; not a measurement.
{"formula": "NaCaSiO3(OH)", "space_group": "P2_1", "property": "point defect", "of": {"defect": "Si vacancy"}, "method": {"name": "r²SCAN supercell at one k-point, searched from several starting structures in PBEsol, corrected for its size, and set against HSE06's band edges", "program": "VASP 6.6.1, with our DFT code for the band edges and the permittivity, and pydefect 0.10.1 for the correction"}, "notes": ["Charges from +4 to −4 were calculated, in a supercell of 96 atoms whose images lie 9.8 Å apart. There, at one mean-value k-point, away from Γ, VASP relaxed 73 defect structures with PBEsol, and then, with r²SCAN, the best at each charge that the defect held. A relaxation stops, often at its first step in the second functional, once it is predicted to gain under 4 meV more in the first or 8 meV in the second, and that gain is counted. One that runs out of steps may have up to 50 meV left. The size correction (after Kumagai and Oba) uses a static permittivity of 6.8 to 12.1 by axis.", "Only the nearest neighbours are listed, so longer bonds may be left out.", "The remaining notes are on the crystal's structure and ground state.", "The gap in r²SCAN is typically 20 to 30% too narrow, by our tests."], "caution": "Some of these results are doubtful; see the notes after them.", "values": {"stable_charges": null, "transition_levels": null, "formation_energy_with_fermi_level_at_valence_band_top_eV": null, "formation_energy_with_fermi_level_in_mid_gap_eV": null}, "structure": {"cell": {"a": 5.4, "b": 7.033, "c": 5.453, "beta": 116.46}, "sites": [["Na", "2a", 0.1376, 0, 0.2572], ["Ca", "2a", 0.504, 0.2516, -0.007], ["H", "2a", 0.4603, 0.268, 0.4639], ["Si", "2a", 0.1566, 0.5116, 0.3737], ["O", "2a", 0.1755, 0.0024, 0.802], ["O", "2a", 0.2651, 0.5047, 0.7032], ["O", "2a", 0.2885, 0.6928, 0.2884], ["O", "2a", 0.2888, 0.315, 0.2948]], "relaxed_in": "r²SCAN", "starting_structure": "a measured one from the Crystallography Open Database"}, "ground_state": {"method": "r²SCAN", "program": "our DFT code", "energy_above_hull_meV_per_atom": 0, "magnetic_order": "none"}, "notes_on_the_results": {"notes": ["The band edges are HSE06's, by our DFT code, 6.3 eV apart. Aligned by the mean electrostatic potential, HSE06's valence-band top lies 0.78 eV below r²SCAN's, and its conduction-band bottom 0.26 eV above r²SCAN's, whose gap is 5.25 eV with the supercell's settings. Unless it is said below, a deep level stays put while those edges move, so its depth changes by that edge's shift.", "The defect's levels aren't settled, since at a charge of +4, 0 and −2 a run didn't finish or didn't settle.", "The study goes on without counting those runs of the defect, so none of the numbers below is settled. As the Fermi level rises through the gap, the defect's charge goes from +3 to +1, then 0, then −1, then −2, then −4. (+3/+1) lies 0.53 eV above the valence-band top and 5.77 eV below the conduction-band bottom. It takes more than one electron at once (negative U), and there the charge +2 lies 0.13 eV higher. (+1/0) lies 1.74 eV above the valence-band top and 4.56 eV below the conduction-band bottom. (0/−1) lies 1.85 eV above the valence-band top and 4.44 eV below the conduction-band bottom. (−1/−2) lies 3.12 eV above the valence-band top and 3.17 eV below the conduction-band bottom. (−2/−4) lies 4.39 eV above the valence-band top and 1.90 eV below the conduction-band bottom. It takes more than one electron at once, but there the charge −3 lies 0.07 eV higher, so near that a negative U isn't shown.", "At a charge of −4, one H atom nearby moves 1.6 Å towards the site, and then has 1 O at 0.99 Å, while one other H atom moves 1.2 Å towards the site. At a charge of −2, one H atom nearby moves 2.1 Å, into the empty site, and then has 1 O at 1.02 Å, while one other H atom moves 1.7 Å towards the site, and two O have formed a bond of 1.50 Å. At a charge of −1, with one unpaired electron and 90% of the atoms' spin on two O, one H atom nearby moves 2.2 Å, into the empty site, and then has 1 O at 0.98 Å, while one other H atom moves 1.6 Å towards the site, and two O have formed a bond of 1.36 Å. At a charge of 0, one H atom nearby moves 2.8 Å, into the empty site, and then has 1 O at 0.97 Å, and 3 atoms have between them formed 2 O–O bonds of 1.43 to 1.50 Å. At a charge of +1, with one unpaired electron and 96% of the atoms' spin on three O, one O atom nearby moves 2.8 Å, into the empty site, and then has 2 O at 1.33 to 1.39 Å, while one other O atom moves 2.8 Å.", "Formation energy, not settled: 2.98 eV with the Fermi level in mid-gap (1.51 eV at the valence-band top and −7.11 eV at the conduction-band bottom), under the conditions of growth that favour the defect most, with a chemical potential, counted from the element at 0 K, of −7.76 eV for Si, in equilibrium with O₂ gas at 1000 K and 1 bar, solid Ca(OH)₂ from the Materials Project, solid Na₂SiO₃ from the Materials Project and solid Ca₂SiO₄ from the Materials Project. Under the conditions that favour it least, it costs 2.02 eV more. Where the energy is below zero, the defect would form until it had moved the Fermi level.", "At a charge of −1 the defect can capture an electron from the conduction-band bottom, which frees 3.17 eV. Its luminescence isn't settled, since its levels aren't, so these numbers are only for information. The atoms then move, by 4.1 amu^½ Å in mass-weighted distance, and give 1.84 eV to phonons, so the emission peaks at 1.33 eV. Of that relaxation, 0.51 eV is the correction for the cell's size, mostly for the ions' polarisation beyond it. The motion and its forces are only those within the cell. By the forces that set off that motion, the phonons' mean energy is 105 meV, and so the Huang–Rhys factor is 18. That makes the band 1.03 eV wide at half its height in the cold, and 1.05 eV at 300 K. The two states' parabolas cross 0.24 eV up, which is the classical barrier to capture without light. Any error in HSE06's gap passes into these energies.", "At a charge of +4, +2, +1, 0 and −2 at least one starting structure didn't settle, or rearranged the whole cell, and is left out. At a charge of −2 or above, the vacancy's holes can bond the anions around it in many ways. So further starting structures brought those anions together, or moved one towards the empty site. The most promising new structures, if any, were also relaxed in r²SCAN, and count where it finds them clearly lower. A still lower one isn't ruled out."], "on_the_method": {"known_error": "This sort of defect wasn't checked systematically, but donors' levels deeper than 0.1 eV were 0.4 eV from measured ones on average, and anion vacancies' 0.6 eV; formation energies were 0.5 eV off for Schottky and Frenkel pairs, nearly all in halides, and a like calculation of neutral oxygen vacancies was 0.8 eV off."}}, "run_times": {"this_property": ["Our DFT code, r²SCAN single point (16 atoms, 48 k-points): 11 s on 4 vCPUs (Intel Xeon Platinum 8488C).", "Our DFT code, HSE06 single point with band energies (16 atoms, 32 k-points, bands at 1 k-point): 38 s on 16 vCPUs (AMD EPYC).", "Our DFT code, r²SCAN single point with band energies (16 atoms, 96 k-points, bands at 4 k-points): 22 s on 4 vCPUs (AMD EPYC).", "Our DFT code, r²SCAN DFPT Γ-point phonons, permittivity and Born charges with their ground state (16 atoms, 48 k-points, further k-points of its own for the field's response): 29 s on 16 vCPUs (AMD EPYC).", "pydefect, finite-size charge corrections, 66 runs: 2 to 6 s each on 4 vCPUs, summing to 3.1 min.", "Its runs, timed or not, include those on the perfect crystal, and any on an element, but not those behind its hull of competing phases."]}}